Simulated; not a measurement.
{"formula": "CeN", "space_group": "Fm-3m", "property": "relaxed structure and ground state", "method": {"name": "vdW-DF2", "program": "VASP 6.6.1", "in_general": "The crystal is relaxed with density functional theory in VASP, a plane-wave PAW code, using vdW-DF2, a nonlocal van der Waals functional, with spin. DFT starts from a learned potential's guess (PET-MAD or PET-OMat) where that lies near the starting structure, and from the starting structure too where the guess goes far. A few collinear magnetic orders are tried wherever a moment survives, and the relaxation keeps the starting symmetry unless such an order lowers it. All this is at 0 K, for perfectly ordered crystals, without zero-point energy, spin–orbit coupling or a Hubbard U. VASP gives the energies, forces and stresses, and our own optimiser moves the atoms and the cell, with the stress corrected for the finite cutoff.", "caveats": ["A partly filled f shell can have several states, which VASP didn't search, so this one may not be the lowest. We haven't tested this functional against measurements on such crystals."]}, "notes": ["Ce's 4f electrons are in the valence. Functionals often place such levels poorly, and we haven't tested vdW-DF2 on them.", "A partly filled f shell can have several states, which VASP didn't search, so this one may not be the lowest. We haven't tested this functional against measurements on such crystals."], "values": {"volume_Å3_per_atom": 17.82, "density_g_per_cm3": 7.18, "formation_energy_eV_per_atom": -1.619, "band_gap_eV": 0.0, "magnetic_order": "ferromagnetic", "net_spin_moment_μB_per_formula_unit": 0.78, "largest_atomic_spin_moment_μB": 0.68}, "structure": {"cell": {"a": 5.224}, "sites": [["Ce", "4a", 0, 0, 0], ["N", "4b", 0.5, 0.5, 0.5]], "relaxed_in": "vdW-DF2", "starting_structure": "a measured one from the Crystallography Open Database", "before_relaxation": {"space_group": "Fm-3m", "cell": {"a": 5.011}, "sites": [["Ce", "4a", 0, 0, 0], ["N", "4b", 0.5, 0.5, 0.5]]}}, "measured": ["Measured at an unlisted temperature: a = 5.011 Å (Wyckoff, Crystal Structures, volume 1, 1963; COD 9008612). The relaxed volume is 13.3% larger."], "notes_on_the_results": {"notes": ["Relaxed CeN: space group Fm-3m, 2 atoms in the primitive cell, 17.82 Å³ per atom, 7.18 g/cm³", "Neighbours: Ce has 6 N at 2.61 Å and 12 Ce at 3.69 Å [CeN₆ octahedron]. N has 6 Ce at 2.61 Å.", "Formation energy: −1.619 eV per atom, from fcc Ce (space group Fm-3m) and N₂ molecules.", "Magnetism: ferromagnetic, with a net moment of 0.78 μB per formula unit (μ₀M = 0.254 T). The pairs that N bridges at over 140° are Ce–N–Ce at 5.22 Å (180°). The moments within atomic spheres, whose radii are about 0.4 of each atom's shortest bond and so grow with it, are Ce 0.68, N −0.05 μB.", "This is the lowest state found from 15 collinear starts. On the structure relaxed from parallel spins, rougher runs with fewer k-points give the states these energies in meV per Ce, by the share of Ce–Ce pairs that are opposed: parallel, 0; 1/3 at 3.69 Å and 1/3 at 5.22 Å, +4.4; half at 3.69 Å and 2/3 at 5.22 Å, +12.3; 2/3 at 3.69 Å and 1/3 at 5.22 Å, +15.7; half at 3.69 Å and all at 5.22 Å, +16.9. With each relaxed and with the full k-points, the best other state of short period lies 14.3 meV per Ce higher. An order that turns over less often, as with two layers up and two down, or unevenly, as with one spin in four, lies closer to parallel spins, at +5.8 meV per Ce with the full k-points, but isn't counted as the best other state. The list leaves out further states, from +19.0 up.", "Band gap (vdW-DF2): none, so it is a metal. The density of states at the Fermi level, averaged over about 0.1 eV, is 1.01 per eV per atom. Its spin polarisation is 67%, in favour of the majority spin."]}, "run_times": {"this_calculation": ["VASP, vdW-DF2 single point, 20 runs: from 15 s (2 atoms, 6×6×6 k-mesh, spin-polarised, light settings) to 6.2 min (8 atoms, 864 k-points, spin-polarised) on 16 vCPUs, summing to 36 min.", "The learned potential PET-OMat, finite-difference Hessian to precondition DFT's relaxation, 4 runs: from 7 s to 9 s (both of those: 2 atoms) on 4 vCPUs (Intel Xeon), summing to 32 s.", "VASP, vdW-DF2 relaxation, 4 runs (spin-polarised, 3 steps): from 83 s (2 atoms, 15×15×15 k-mesh) to 6.8 min (4 atoms, 1,728 k-points) on 16 vCPUs, summing to 13 min.", "VASP, vdW-DF2 single point with band energies (2 atoms, 3,456 k-points, bands at 108 k-points, spin-polarised): 56 s on 16 vCPUs (Intel Xeon).", "Together these used 13 vCPU-hours."]}}